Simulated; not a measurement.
{"formula": "In3SiF7", "space_group": "Cm", "property": "one free layer's structure and bands, and the energy to peel it off the crystal", "method": {"name": "r²SCAN+rVV10", "program": "dft", "known_error": "In our tests its exfoliation energies lay within the wide scatter of measurements for three crystals and 35% under the one measurement for a fourth, the gaps of 11 monolayers were on average a fifth narrower than tunnelling spectra give on a substrate (which itself narrows them), and the ionisation energies of three dichalcogenides were within 0.15 eV of the usual values on a substrate, so that with the narrow gaps their affinities came out 0.4 to 0.6 eV too large, while wide-gap BN's ionisation energy was 1.5 eV too small."}, "notes": ["Energies are for each Å² that the layer has in the crystal.", "A layer's two faces differ, and the crystal's layers all point one way, so the free layer's energy includes that of the field across it, which the crystal lacks.", "Here k is in the reciprocal vectors of the layer's cell.", "The layer is polar, so its ionisation energies and affinities are for its lower face and then its upper one, by the heights in its structure.", "The layer's values leave out spin–orbit coupling.", "The layer was relaxed with about 14 Å of vacuum between its images, keeping its symmetry, and wasn't tested for distortions or unstable vibrations. Its cell is converged to about 0.3% by its stress, with any steps made between relaxations in fixed cells.", "The space group and the ground state are the bulk crystal's, as are the sizes of the errors in the later notes, though their warnings about the method hold for the layer too.", "The remaining notes are on the crystal's structure and ground state.", "The gap of a halide in r²SCAN+rVV10 is typically 25 to 35% too narrow, by our tests."], "caution": "Some of these results are doubtful; see the notes after them.", "values": {"exfoliation_energy_meV_per_Å2": 20.4, "exfoliation_energy_meV_per_atom": 55, "exfoliation_energy_without_relaxing_the_layer_meV_per_Å2": 40.5, "layer_band_gap_eV": 2.3, "layer_gap_is_direct": false, "layer_least_direct_gap_eV": 2.73, "layer_valence_top_at": "Γ", "layer_conduction_bottom_at": "k = (0.5, −0.5)", "layer_ionisation_energy_eV": [6.2, 5.27], "layer_electron_affinity_eV": [3.91, 2.97], "layer_step_in_vacuum_level_eV": 0.94, "layer_magnetic_order": "none", "layer_thickness_between_outermost_nuclei_Å": 3.63, "layer_strain_when_freed_percent": {"least": -1.8, "greatest": -1.4}, "layer_spacing_in_the_crystal_Å": 6.14, "shortest_contact_between_layers_Å": 2.95}, "structure": {"free_layer": {"layer_group_in_its_standard_setting": "cm11", "cell": {"a": 5.375, "b": 5.375, "gamma": 90.85}, "columns": ["element", "x", "y", "height_Å"], "atoms": [["In", 0.9995, 0.0005, -1.813], ["In", 0.4079, 0.06, 1.813], ["In", 0.94, 0.5921, 1.813], ["Si", 0.5123, 0.4877, -0.746], ["F", 0.3309, 0.6691, -1.623], ["F", 0.4449, 0.2332, -1.606], ["F", 0.7668, 0.5551, -1.606], ["F", 0.6942, 0.3058, 0.332], ["F", 0.2675, 0.4136, 0.35], ["F", 0.5864, 0.7325, 0.35], ["F", 0.0834, 0.9166, 0.585]], "relaxed_in": "r²SCAN+rVV10"}, "bulk_crystal": {"cell": {"a": 7.763, "b": 7.684, "c": 6.874, "beta": 116.73}, "sites": [["In", "2a", 0, 0, 0], ["In", "4b", 0.0281, 0.2422, 0.5516], ["Si", "2a", 0.5291, 0, 0.1073], ["F", "2a", 0.0543, 0, 0.3566], ["F", "2a", 0.3946, 0, 0.2496], ["F", "2a", 0.6687, 0, 0.9796], ["F", "4b", 0.1719, 0.3427, 0.2835], ["F", "4b", 0.3864, 0.1563, 0.9444]], "relaxed_in": "r²SCAN+rVV10", "starting_structure": "a calculated one from the Alexandria database"}}, "ground_state": {"method": "r²SCAN+rVV10", "program": "dft", "energy_above_hull_meV_per_atom": 32, "magnetic_order": "none"}, "notes_on_the_results": {"notes": ["Where the edges lie is less sure than the gap, since other valleys may come close.", "The layer's gap in HSE06 isn't given, since that is set up only for a layer with a gap of its own whose two faces' vacuum levels differ by under 0.5 eV.", "The shortest contact between the crystal's layers is In–F, which may be partly a chemical bond, unlike those in the van der Waals crystals of our tests."]}, "run_times": {"this_property": ["r²SCAN+rVV10 single point, 5 runs (11 atoms): from 16 s to 24 s (both of those: 25 k-points, cell with vacuum) on 4 vCPUs (AMD EPYC), summing to 1.7 min.", "r²SCAN+rVV10 single point, 2 runs (11 atoms, 5×5×5 k-mesh): 9 to 10 s each on 16 vCPUs (AMD EPYC).", "r²SCAN+rVV10 relaxation in a fixed cell, 5 runs (11 atoms, 25 k-points, cell with vacuum): from 10 s (6 steps) to 15 s (8 steps) on 16 vCPUs (AMD EPYC), summing to 61 s.", "r²SCAN+rVV10 single point with band energies (11 atoms, 25 k-points, bands at 47 k-points, cell with vacuum): 13 s on 16 vCPUs (AMD EPYC).", "r²SCAN+rVV10 single point with band energies (11 atoms, 25 k-points, bands at 10 k-points, cell with vacuum): 22 s on 4 vCPUs (AMD EPYC).", "Together these used 33 vCPU-minutes."]}}